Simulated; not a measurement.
{"formula": "Sc4P3Te", "space_group": "P6_3/mmc", "property": "electric field gradients and quadrupole couplings", "method": {"name": "r²SCAN", "program": "dft", "known_error": "In our tests on 74 crystals, 83 quadrupole couplings of various elements lay typically 10% from the measured ones, and within 25% four times in five, though small ones can be far off."}, "notes": ["The gradients are for atoms at rest. Vzz is the tensor's principal value of largest size. A coupling is the size of eQVzz/h, for the isotope's tabulated quadrupole moment Q (Stone, IAEA, INDC(NDS)-0833, 2021). A site's number counts its element's sites in the structure's order.", "Spin–orbit coupling is left out, which can move the gradients at and beside Te. In our tests it moved some heavy elements' by next to nothing, and Bi's in Bi₂Se₃ by over half."], "caution": "Some of these results are doubtful; see the notes after them.", "structure": {"cell": {"a": 3.845, "c": 25.318}, "sites": [["Sc", "4e", 0, 0, 0.1721], ["Sc", "4f", "1/3", "2/3", 0.0574], ["P", "2a", 0, 0, 0], ["P", "4f", "1/3", "2/3", 0.6191], ["Te", "2c", "1/3", "2/3", 0.25]], "relaxed_in": "r²SCAN", "starting_structure": "a calculated one from the Alexandria database"}, "values": {"sites": {"Sc1": {"Vzz_1e21_V_per_m2": 0.36, "asymmetry": 0.0, "Vzz_axis": "along c", "isotope": "45Sc", "quadrupole_coupling_size_MHz": 1.92, "highest_NQR_line_MHz": 0.412}, "Sc2": {"Vzz_1e21_V_per_m2": 0.15, "asymmetry": 0.0, "Vzz_axis": "along c", "isotope": "45Sc", "quadrupole_coupling_size_MHz": 0.8, "highest_NQR_line_MHz": 0.172}, "P1": {"Vzz_1e21_V_per_m2": 0.59, "asymmetry": 0.0}, "P2": {"Vzz_1e21_V_per_m2": 0.62, "asymmetry": 0.0}, "Te": {"Vzz_1e21_V_per_m2": 5.41, "asymmetry": 0.0}}}, "ground_state": {"method": "r²SCAN", "program": "dft", "energy_above_hull_meV_per_atom": 1, "magnetic_order": "none"}, "notes_on_the_results": {"notes": ["At P1, P2 and Te, a coarser mesh of k-points may change the gradient by up to a quarter, or by 0.04 × 10²¹ V/m² where it is small."]}, "run_times": {"this_property": ["r²SCAN single point with electric field gradients (16 atoms, 867 k-points): 12 s on 16 vCPUs (AMD EPYC).", "r²SCAN single point with electric field gradients (16 atoms, 338 k-points): 24 s on 4 vCPUs (AMD EPYC).", "Together these used 4.8 vCPU-minutes."]}}